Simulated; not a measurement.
{"formula": "K2Na4Fe2O5", "space_group": "P4_2/mnm", "property": "altermagnetism and spin splitting", "method": {"name": "r²SCAN+U (U = 2.5 eV on Fe)", "program": "dft", "known_error": "Its classing of a given order agreed with a second analysis for all 137 antiferromagnets in our tests, so it is as sure as the calculated order and structure."}, "notes": ["The remaining notes are on the crystal's structure and ground state.", "In our tests on oxides, the gap in r²SCAN with a U missed measured ones by 0.5 eV on average, and was about as often too wide as too narrow.", "r²SCAN+U can choose the wrong magnetic order, or give one to a crystal that really has none."], "caution": "The crystal's structure or ground state is in some doubt; see the notes after the results.", "values": {"is_altermagnet": false, "largest_spin_moment_within_a_sphere_μB": 3.18, "best_other_order_less_best_altermagnet_meV_per_magnetic_atom": -84}, "structure": {"cell": {"a": 6.365, "c": 10.355}, "sites": [["K", "4f", 0.3101, 0.3101, 0], ["Na", "4d", 0, 0.5, 0.25], ["Na", "4e", 0, 0, 0.2228], ["Fe", "4g", 0.2088, 0.7912, 0], ["O", "2a", 0, 0, 0], ["O", "8j", 0.2118, 0.2118, 0.3358]], "relaxed_in": "r²SCAN+U (U = 2.5 eV on Fe)", "starting_structure": "a calculated one from the Materials Cloud three-dimensional crystals database, as copied in the data set Massive Atomic Diversity"}, "ground_state": {"method": "r²SCAN+U", "program": "dft", "energy_above_hull_meV_per_atom": 17, "magnetic_order": "antiferromagnetic"}, "notes_on_the_results": {"notes": ["In the calculated order, spins are opposed in all of the Fe–Fe pairs at 3.76 Å and in all at 4.56 Å. The real crystal's pattern can be another.", "It isn't an altermagnet, since an inversion takes one spin's atoms to the other's, which makes the two spins' bands the same at every k-point. Of the orders that were searched, the best altermagnet lies 84 meV per Fe higher. That compares the best order of each sort on the structure and k-points of the search's rougher runs, and so leaves out what each gains by relaxing.", "The remaining notes are on the crystal's structure and ground state.", "The lowest calculated mixture of competing phases rests on the fitted energy of Fe, with which that metal's compounds are usually off by 0.1 eV for each of its atoms, and seldom by over 0.3. Alloys and other metal-rich compounds of Fe are left out in r²SCAN+U, and one of them might lower the mixture."]}}